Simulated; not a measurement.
{"formula": "Y3Cu2Ga3", "space_group": "Cmcm", "property": "Bader charges", "method": {"name": "r²SCAN, with Bader's analysis of the density", "program": "our DFT code", "known_error": "In our tests on over 100 crystals, our DFT code's and VASP's mean charges of an element differed by 0.01 e in the median, and by about 0.3 e at most, in perchlorates, where our DFT code's match a calculation with all the electrons."}, "notes": ["Sites are numbered by element in the order of the structure's list, and are given only where an element's atoms differ by 0.05 e or more.", "A Bader charge is not an oxidation state: in a salt it's usually smaller, and in an alloy it also counts how the atoms share the space.", "Our own script averages the atoms' charges, and gives any maximum of the density on a bond between two like atoms of a non-metal or metalloid to those atoms.", "Electrons between the atoms, as in an electride, count as an atom's unless the density has a maximum there."], "structure": {"cell": {"a": 4.3, "b": 10.325, "c": 14.449}, "sites": [["Y", "4c", 0, 0.1266, 0.25], ["Y", "8f", 0, 0.4024, 0.1067], ["Cu", "8f", 0, 0.3013, 0.6004], ["Ga", "4c", 0, 0.8331, 0.25], ["Ga", "8f", 0, 0.1154, 0.0395]], "relaxed_in": "r²SCAN", "starting_structure": "a calculated one from the Alexandria database"}, "values": {"mean_charges_e": {"Y": 1.62, "Cu": -0.87, "Ga": -1.04}, "charges_of_unlike_sites_e": {"Ga1": -1.55, "Ga2": -0.78}, "mean_basin_volumes_Å3": {"Y": 16.6, "Cu": 19.4, "Ga": 23.9}}, "ground_state": {"method": "r²SCAN", "program": "our DFT code", "energy_above_hull_meV_per_atom": 17, "magnetic_order": "none"}, "run_times": {"this_property": ["Our DFT code, r²SCAN single point with Bader charges (16 atoms, 288 k-points): 23 s on 16 vCPUs (AMD EPYC)."]}}